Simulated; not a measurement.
{"formula": "Pb2Pa2S7", "space_group": "Imm2", "property": "band gap", "method": {"name": "HSE06, without phonons or spin–orbit coupling, but for the values that name the coupling", "program": "dft", "known_error": "In our three tests on gaps that end in an empty f level, HSE06 without spin–orbit coupling lay 0 to 1.1 eV above the measured optical gap."}, "notes": ["HSE06's band edges were sought on its k-mesh, at points where the ground state's bands lie at or near their edges, and where its own levels pointed to a narrower gap. So a place that symmetry doesn't fix is usually taken from those bands, and is only rough.", "The change that spin–orbit coupling makes to the gap is from HSE06 made self-consistent with it.", "Coordinates of k are in the reciprocal axes of the conventional cell.", "The remaining notes are on the crystal's structure and ground state.", "Few compounds of Pa have been made, so a missing competing phase is likelier than usual."], "values": {"band_gap_eV": 1.36, "gap_type": "indirect", "valence_top_at": "Γ", "conduction_bottom_at": "near k = (0.42, 0, 0.59)", "least_direct_gap_eV": 1.56, "least_direct_gap_at": "Γ", "band_gap_with_spin_orbit_eV": 1.16, "least_direct_gap_with_spin_orbit_eV": 1.4}, "structure": {"cell": {"a": 3.9, "b": 15.024, "c": 8.713}, "sites": [["Pb", "2a", 0, 0, 0], ["Pb", "2b", 0, 0.5, 0.0144], ["Pa", "4d", 0, 0.243, 0.24], ["S", "2a", 0, 0, 0.3032], ["S", "4d", 0, 0.1345, 0.7268], ["S", "4d", 0, 0.3161, 0.9327], ["S", "4d", 0, 0.344, 0.5549]], "relaxed_in": "r²SCAN", "starting_structure": "a calculated one from the Alexandria database"}, "ground_state": {"method": "r²SCAN", "program": "dft", "energy_above_hull_meV_per_atom": 26, "band_gap_eV": 0.71, "band_gap_with_spin_orbit_eV": 0.54, "magnetic_order": "none"}, "notes_on_the_results": {"notes": ["The coupling changes the ground state's gap by at most a third, and on average narrows its direct gaps by under a third of the least one, so the bands are taken not to be inverted by it."]}, "run_times": {"this_property": ["HSE06 single point with band energies, 3 runs (11 atoms): from 50 s (20 k-points, bands at 7 k-points) to 6.0 min (81 k-points, bands at 9 k-points) on 16 vCPUs, summing to 12 min.", "HSE06+SOC single point with band energies (11 atoms, 36 k-points, bands at 1 k-point): 8.7 min on 16 vCPUs (Intel Xeon).", "Together these used 5.4 vCPU-hours."]}}